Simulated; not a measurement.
{"subject": "A step of wet etching: the Si–C bond of SiF₃–CH₃, attacked in water by HF₂⁻, with 4 further water molecules", "context": "The cluster is a free molecule that stands for one site of a low-k organosilicate, with no lattice to hold it. The etchant is met in buffered and dilute HF. Clusters and etchants are crossed systematically, so this needn't be a workable etch, and one step's rate isn't a film's etch rate.", "cluster_smiles": "F[Si:1](F)(F)[CH3:2]", "etchant_smiles": "[F-:3].F", "numbered_atoms": "1 is the centre, 2 leaves it, and 3 or an atom like it attacks. Protons on N, O, S and halogens are free to move, so the names are of the starting forms.", "total_charge": -1, "method": {"search": "A learned potential (OrbMol-v2), with a correction for the solvent that we fitted to DFT, searched at random for the complexes, intermediates and saddles, with protons passing directly or by way of the other molecules. It kept only paths on which the named etchant breaks the named bond, though a water may bind the centre too, and which leave the cluster's other bonds whole. So an attack by another of the molecules, on another bond or on a capping group may be faster. Most of that search ran on a quicker network that we taught to copy the potential, which then refined the lowest. All structures are closed shells, so no path by way of radicals, or of the solid's own electrons and holes, was searched.", "structures_and_vibrations": "B3LYP-D4 in PySCF, in a C-PCM continuum of water with SMD's radii (but at least 2 Å for metals), then converged the lowest candidates, followed each saddle downhill to both its ends by relaxations in short steps, and gave the vibrations, by differences of its forces. Its basis is def2-SVP on H to F, and def2-TZVP on heavier atoms without the main groups' f functions, with diffuse functions on N, chalcogens and halogens. Every structure, vibration and energy here is from DFT or beyond. ", "energies": "Final energies are single points by PySCF, in the def2-TZVPD basis with density fitting, in SMD's continuum of water at 25 °C, with SMD18's radii for Br and I and at least 2 Å for each metal. Elements past Kr have def2's scalar-relativistic core potentials, and there is no other relativity, no spin–orbit coupling and no counterpoise correction. The second continuum is C-PCM, with 1.2 times the van der Waals radii (1.32 Å for H, and at least 2.4 Å for metals) and no surface tensions. The values in a vacuum are on the same structures. There most ions with two or more negative charges don't bind their last electrons, which only the basis holds in. CCSD(T) is a composite estimate of its basis limit in a vacuum, with ωB97M-V's solvation energy added: Hartree–Fock in quadruple zeta, MP2's correlation extrapolated from triple and quadruple zeta (both by PySCF), and Psi4's DLPNO-CCSD(T) less its local MP2 in triple zeta, with its normal cut-offs, but for a tight one on pairs and looser ones on triples. The bases are jun-cc-pV(n+d)Z for H, B to F and Al to Cl, cc-pwCVnZ for the d block, and aug-cc-pwCVnZ less its highest diffuse shell for the heavier p block, with core potentials from Cu on. The d block's outer cores and the heavier p block's d shells are correlated, and other cores are frozen. On 14 small reactions of ours, the local approximation was 0.014 eV (0.6% of their mean size) from canonical CCSD(T) on average, and at most 0.04 eV (3%), and bound every complex a little too weakly. ωB97M-V was repeated in def2-QZVPPD, as a check of the basis. Psi4 repeated ωB97M-V as a second code, with PCMSolver's IEF-PCM on the same spheres, in the median of five tilings. It began from PySCF's orbitals in a small basis, and took from PySCF SMD's surface tensions and any core potentials' integrals.", "charges_and_bond_orders": "Charges, Wiberg's bond orders (both in intrinsic atomic orbitals) and frontier levels are ωB97M-V's in SMD. Atoms are numbered by their lines in that point's own structure, and angles are in degrees.", "free_energies": "A free energy adds to each method's energy the zero-point and thermal terms of a rigid rotor and harmonic oscillator, with Grimme's free-rotor entropy for soft modes, at 1 mol/L. Each state is the lowest arrangement that was found for it, with no symmetry number or entropy of conformers, so values are for one bond. Changes of conformer and of hydrogen bonds, the moves of protons away from an intermediate's centre or within the reactants' and products' complexes, and a metal's uptake of water are all taken to be fast.", "barriers_and_rates": "The barrier is the largest rise in free energy along the path, from the separate reactants, their complex, or any intermediate that is reached before that rise's top. B3LYP-D4, with estimated thermal terms, judges which minima off the path are so reached. But where such a minimum seemed deep enough to raise the barrier, and its way in lay within about 30 kJ/mol of that top, ωB97M-V at 25 °C settles it for all methods. Every method's barrier is along the path that is lowest by ωB97M-V, which needn't be its own lowest. Rates are Eyring's, with no tunnelling or recrossing. The continuum is that of pure water at 25 °C at every temperature, which is a rough stand-in for a hot or concentrated bath, and its own entropy is counted in the energy. Bringing molecules together costs a gas's entropy here, so a barrier from the separate reactants probably grows too fast with temperature, by roughly 15 kJ/mol in 100 K, and these rates give no reliable activation energy."}, "known_errors": "These calculations missed their check against measurements, in every method. On 31 measured rates of molecules in water, ωB97M-V's barriers are 13 kJ/mol (17%) off on average, which is over a hundredfold in rate. It orders 49 of 53 clearly different pairs of molecules' rates rightly, but its differences are about as far off as the measured ones are large. Against 19 etch rates of Si, Ge and their compounds, each taken as one site's barrier, it's 27 kJ/mol (30%) off, and orders only 16 of 21 clear pairs rightly, so it doesn't predict selectivities. Its 22 activation energies are 30 kJ/mol (51%) too low on average. No molecule tested an oxidation, fluoride's attack on Si, or any bond of Si or Ge but Si–O, and nothing tested HfO₂, ZrO₂, a low-k film or any III–V compound but AlN. In our own tests, three new searches in place of the one, with an earlier and less thorough way of following them up, moved 102 barriers by 4 kJ/mol (6%) on average, 13 of them by over 10, and by at most 26. Converging and vibrating the structures again in a triple-zeta basis on every atom moved 21 smaller cases' barriers by 1.2 kJ/mol (1.4%) on average, and by at most 4. The forces leave out the grid's response. Adding it, on a finer grid, moved 34 structures' free energies by 0.3 kJ/mol on average (0.4% of a typical barrier), and by at most 3.", "separate_reactants": {"about": "The zero of every level is the cluster alone at 1 mol/L, and the etchant together with its waters at 1 mol/L, each in the continuum. The etchant's waters are arranged as in a further search, for forms with fewer hydrogen bonds, whose softer vibrations lower the free energy. ", "cluster": {"centre": "Si2", "centre's_charge": 2.04, "centre's_neighbours": [{"atoms": "Si2–C1", "group": "CH₃, which leaves", "length_ang": 1.815, "bond_order": 0.85, "charge": -0.97}, {"atoms": "Si2–F3", "group": "F", "length_ang": 1.599, "bond_order": 0.65, "charge": -0.57, "hydrogen_bonds_accepted": 0, "angle_from_the_leaving_atom": 113}, {"atoms": "Si2–F4", "group": "F", "length_ang": 1.599, "bond_order": 0.65, "charge": -0.57, "hydrogen_bonds_accepted": 0, "angle_from_the_leaving_atom": 113}, {"atoms": "Si2–F5", "group": "F", "length_ang": 1.599, "bond_order": 0.65, "charge": -0.57, "hydrogen_bonds_accepted": 0, "angle_from_the_leaving_atom": 113}], "highest_filled_eV": -12.514, "lowest_empty_eV": 0.85}, "etchant_with_its_waters": {"molecules": "HF₂⁻ + 4 H₂O", "highest_filled_eV": -11.241, "imaginary_modes_counted_as_real_per_cm": ["29i", "7i"]}}, "mechanism": "associative: the centre takes a new group, and the bond breaks afterwards", "lowest_path_found": [{"point": "the reactants' complex", "molecules": "SiCH₃F₃ + HF₂⁻ + 4 H₂O", "free_energy_at_25_C_kJ_per_mol": {"ωB97M-V": 36.3, "PBE0-D3(BJ)": 34.8, "r²SCAN-D4": 30.3, "LC-ωPBE-D3(BJ)": 38.1, "CCSD(T)": 41.7, "ωB97M-V in C-PCM": 38.8}, "energy_without_thermal_terms_by_ωB97M-V_kJ_per_mol": -25.6, "centre": "Si2", "centre's_charge": 2.03, "centre's_neighbours": [{"atoms": "Si2–C5", "group": "CH₃, which leaves", "length_ang": 1.814, "bond_order": 0.85, "charge": -0.96}, {"atoms": "Si2–F1", "group": "F", "length_ang": 1.601, "bond_order": 0.65, "charge": -0.57, "hydrogen_bonds_accepted": 0, "angle_from_the_leaving_atom": 113}, {"atoms": "Si2–F3", "group": "F", "length_ang": 1.598, "bond_order": 0.65, "charge": -0.57, "hydrogen_bonds_accepted": 0, "angle_from_the_leaving_atom": 114}, {"atoms": "Si2–F4", "group": "F", "length_ang": 1.598, "bond_order": 0.65, "charge": -0.57, "hydrogen_bonds_accepted": 0, "angle_from_the_leaving_atom": 114}]}, {"point": "saddle 1", "what": "Between the two ends of its descents, Si2–F7 forms.", "unstable_mode_per_cm": "130i", "that_mode_mostly_changes": ["Si2–F7"], "free_energy_at_25_C_kJ_per_mol": {"ωB97M-V": 40.5, "PBE0-D3(BJ)": 46.8, "r²SCAN-D4": 39.4, "LC-ωPBE-D3(BJ)": 48.8, "CCSD(T)": 45.7, "ωB97M-V in C-PCM": 41.1}, "energy_without_thermal_terms_by_ωB97M-V_kJ_per_mol": -27.1, "centre": "Si2", "centre's_charge": 1.97, "centre's_neighbours": [{"atoms": "Si2–C5", "group": "CH₃, which leaves", "length_ang": 1.834, "bond_order": 0.83, "charge": -0.94}, {"atoms": "Si2–F1", "group": "F", "length_ang": 1.61, "bond_order": 0.64, "charge": -0.58, "hydrogen_bonds_accepted": 0, "angle_from_the_leaving_atom": 120}, {"atoms": "Si2–F3", "group": "F", "length_ang": 1.609, "bond_order": 0.64, "charge": -0.58, "hydrogen_bonds_accepted": 0, "angle_from_the_leaving_atom": 120}, {"atoms": "Si2–F4", "group": "F", "length_ang": 1.636, "bond_order": 0.59, "charge": -0.61, "hydrogen_bonds_accepted": 0, "angle_from_the_leaving_atom": 104}, {"atoms": "Si2–F7", "group": "F", "length_ang": 2.28, "bond_order": 0.18, "charge": -0.58, "hydrogen_bonds_accepted": 3, "angle_from_the_leaving_atom": 82}]}, {"point": "intermediate 1", "what": "an adduct", "molecules": "SiCH₃F₄⁻ + HF + 4 H₂O", "free_energy_at_25_C_kJ_per_mol": {"ωB97M-V": 10.0, "PBE0-D3(BJ)": 12.4, "r²SCAN-D4": 3.1, "LC-ωPBE-D3(BJ)": 16.5, "CCSD(T)": 17.4, "ωB97M-V in C-PCM": 6.6}, "energy_without_thermal_terms_by_ωB97M-V_kJ_per_mol": -65.2, "centre": "Si2", "centre's_charge": 1.94, "centre's_neighbours": [{"atoms": "Si2–C5", "group": "CH₃, which leaves", "length_ang": 1.856, "bond_order": 0.79, "charge": -0.94}, {"atoms": "Si2–F1", "group": "F", "length_ang": 1.644, "bond_order": 0.6, "charge": -0.6, "hydrogen_bonds_accepted": 0, "angle_from_the_leaving_atom": 122}, {"atoms": "Si2–F3", "group": "F", "length_ang": 1.655, "bond_order": 0.58, "charge": -0.59, "hydrogen_bonds_accepted": 1, "angle_from_the_leaving_atom": 120}, {"atoms": "Si2–F4", "group": "F", "length_ang": 1.739, "bond_order": 0.47, "charge": -0.63, "hydrogen_bonds_accepted": 1, "angle_from_the_leaving_atom": 93}, {"atoms": "Si2–F6", "group": "F", "length_ang": 1.728, "bond_order": 0.49, "charge": -0.63, "hydrogen_bonds_accepted": 1, "angle_from_the_leaving_atom": 96}]}, {"point": "saddle 2", "what": "Between the two ends of its descents, Si2–F6 forms and H22 moves from F6 to O10.", "unstable_mode_per_cm": "205i", "that_mode_mostly_changes": ["O10–H22", "Si2–F6", "F6–H22"], "free_energy_at_25_C_kJ_per_mol": {"ωB97M-V": 35.6, "PBE0-D3(BJ)": 45.7, "r²SCAN-D4": 27.5, "LC-ωPBE-D3(BJ)": 45.2, "CCSD(T)": 49.3, "ωB97M-V in C-PCM": 32.7}, "energy_without_thermal_terms_by_ωB97M-V_kJ_per_mol": -38.6, "centre": "Si2", "centre's_charge": 1.91, "centre's_neighbours": [{"atoms": "Si2–C5", "group": "CH₃, which leaves", "length_ang": 1.878, "bond_order": 0.74, "charge": -0.94}, {"atoms": "Si2–F1", "group": "F", "length_ang": 1.716, "bond_order": 0.5, "charge": -0.61, "hydrogen_bonds_accepted": 1, "angle_from_the_leaving_atom": 100}, {"atoms": "Si2–F3", "group": "F", "length_ang": 1.689, "bond_order": 0.53, "charge": -0.64, "hydrogen_bonds_accepted": 0, "angle_from_the_leaving_atom": 101}, {"atoms": "Si2–F4", "group": "F", "length_ang": 1.718, "bond_order": 0.49, "charge": -0.61, "hydrogen_bonds_accepted": 1, "angle_from_the_leaving_atom": 99}, {"atoms": "Si2–F6", "group": "F", "length_ang": 2.253, "bond_order": 0.2, "charge": -0.57, "hydrogen_bonds_accepted": 1, "angle_from_the_leaving_atom": 178}, {"atoms": "Si2–F7", "group": "F", "length_ang": 1.683, "bond_order": 0.53, "charge": -0.64, "hydrogen_bonds_accepted": 0, "angle_from_the_leaving_atom": 99}], "other_changing_bonds": [{"atoms": "F6–H22", "length_ang": 1.136, "bond_order": 0.41}, {"atoms": "O10–H22", "length_ang": 1.213, "bond_order": 0.41}]}, {"point": "intermediate 2", "what": "an adduct", "molecules": "SiCH₃F₅²⁻ + H₃O⁺ + 3 H₂O", "free_energy_at_25_C_kJ_per_mol": {"ωB97M-V": 32.2, "PBE0-D3(BJ)": 40.0, "r²SCAN-D4": 22.8, "LC-ωPBE-D3(BJ)": 39.9, "CCSD(T)": 48.3, "ωB97M-V in C-PCM": 36.6}, "energy_without_thermal_terms_by_ωB97M-V_kJ_per_mol": -52.6, "centre": "Si2", "centre's_charge": 1.9, "centre's_neighbours": [{"atoms": "Si2–C5", "group": "CH₃, which leaves", "length_ang": 1.912, "bond_order": 0.7, "charge": -0.93}, {"atoms": "Si2–F1", "group": "F", "length_ang": 1.77, "bond_order": 0.44, "charge": -0.62, "hydrogen_bonds_accepted": 1, "angle_from_the_leaving_atom": 93}, {"atoms": "Si2–F3", "group": "F", "length_ang": 1.77, "bond_order": 0.44, "charge": -0.62, "hydrogen_bonds_accepted": 1, "angle_from_the_leaving_atom": 93}, {"atoms": "Si2–F4", "group": "F", "length_ang": 1.722, "bond_order": 0.49, "charge": -0.67, "hydrogen_bonds_accepted": 0, "angle_from_the_leaving_atom": 94}, {"atoms": "Si2–F6", "group": "F", "length_ang": 1.765, "bond_order": 0.46, "charge": -0.61, "hydrogen_bonds_accepted": 1, "angle_from_the_leaving_atom": 179}, {"atoms": "Si2–F7", "group": "F", "length_ang": 1.723, "bond_order": 0.49, "charge": -0.67, "hydrogen_bonds_accepted": 0, "angle_from_the_leaving_atom": 94}]}, {"point": "saddle 3", "what": "Between the two ends of its descents, Si2–C5 breaks, H16 moves from O8 to C5, H19 moves from O11 to O9 and H21 moves from O9 to O8.", "unstable_mode_per_cm": "1297i", "that_mode_mostly_changes": ["O8–H16", "C5–H16"], "free_energy_at_25_C_kJ_per_mol": {"ωB97M-V": 115.7, "PBE0-D3(BJ)": 121.4, "r²SCAN-D4": 97.4, "LC-ωPBE-D3(BJ)": 125.3, "CCSD(T)": 132.4, "ωB97M-V in C-PCM": 116.6}, "energy_without_thermal_terms_by_ωB97M-V_kJ_per_mol": 38.7, "centre": "Si2", "centre's_charge": 1.97, "centre's_neighbours": [{"atoms": "Si2–C5", "group": "CH₃, which leaves", "length_ang": 2.196, "bond_order": 0.39, "charge": -0.94}, {"atoms": "Si2–F1", "group": "F", "length_ang": 1.689, "bond_order": 0.53, "charge": -0.64, "hydrogen_bonds_accepted": 0, "angle_from_the_leaving_atom": 175}, {"atoms": "Si2–F3", "group": "F", "length_ang": 1.719, "bond_order": 0.48, "charge": -0.62, "hydrogen_bonds_accepted": 1, "angle_from_the_leaving_atom": 92}, {"atoms": "Si2–F4", "group": "F", "length_ang": 1.718, "bond_order": 0.48, "charge": -0.62, "hydrogen_bonds_accepted": 1, "angle_from_the_leaving_atom": 86}, {"atoms": "Si2–F6", "group": "F", "length_ang": 1.69, "bond_order": 0.52, "charge": -0.65, "hydrogen_bonds_accepted": 0, "angle_from_the_leaving_atom": 86}, {"atoms": "Si2–F7", "group": "F", "length_ang": 1.697, "bond_order": 0.51, "charge": -0.65, "hydrogen_bonds_accepted": 0, "angle_from_the_leaving_atom": 92}], "other_changing_bonds": [{"atoms": "C5–H16", "length_ang": 1.382, "bond_order": 0.38}, {"atoms": "O8–H16", "length_ang": 1.237, "bond_order": 0.4}]}, {"point": "the products' complex", "molecules": "SiH₂OF₅⁻ + CH₄ + 3 H₂O", "free_energy_at_25_C_kJ_per_mol": {"ωB97M-V": -122.6, "PBE0-D3(BJ)": -103.3, "r²SCAN-D4": -125.8, "LC-ωPBE-D3(BJ)": -111.4, "CCSD(T)": -118.7, "ωB97M-V in C-PCM": -125.6}, "energy_without_thermal_terms_by_ωB97M-V_kJ_per_mol": -193.9, "centre": "Si2", "centre's_charge": 2.01, "centre's_neighbours": [{"atoms": "Si2–C5", "group": "CH₄, which leaves", "length_ang": 4.88, "bond_order": 0, "charge": -0.68}, {"atoms": "Si2–F1", "group": "F", "length_ang": 1.689, "bond_order": 0.51, "charge": -0.65, "hydrogen_bonds_accepted": 0}, {"atoms": "Si2–F3", "group": "F", "length_ang": 1.692, "bond_order": 0.51, "charge": -0.66, "hydrogen_bonds_accepted": 0}, {"atoms": "Si2–F4", "group": "F", "length_ang": 1.685, "bond_order": 0.53, "charge": -0.65, "hydrogen_bonds_accepted": 0}, {"atoms": "Si2–F6", "group": "F", "length_ang": 1.689, "bond_order": 0.51, "charge": -0.65, "hydrogen_bonds_accepted": 0}, {"atoms": "Si2–F7", "group": "F", "length_ang": 1.723, "bond_order": 0.48, "charge": -0.62, "hydrogen_bonds_accepted": 1}, {"atoms": "Si2–O9", "group": "OH₂", "length_ang": 1.876, "bond_order": 0.41, "charge": -0.71, "hydrogen_bonds_accepted": 0}], "imaginary_modes_counted_as_real_per_cm": ["15i"]}], "barrier": {"at_25_C_kJ_per_mol": {"ωB97M-V": 115.7, "PBE0-D3(BJ)": 121.4, "r²SCAN-D4": 97.4, "LC-ωPBE-D3(BJ)": 125.3, "CCSD(T)": 132.4, "ωB97M-V in C-PCM": 116.6}, "range_over_the_methods_kJ_per_mol": 35.0, "that_range_as_percent_of_ωB97M-V's_barrier": 30, "by_ωB97M-V_it_runs": "from the separate reactants to saddle 3", "its_parts_by_ωB97M-V_kJ_per_mol": {"energy_in_a_vacuum": 62.5, "the_continuum": -23.8, "zero_point_energy": 9.4, "thermal_enthalpy": -8.1, "minus_T_times_entropy": 75.7}, "the_same_rise_by_the_structures'_B3LYP-D4_kJ_per_mol": 140.5, "the_same_rise_in_repeats_kJ_per_mol": {"ωB97M-V/def2-QZVPPD": 119.8, "ωB97M-V by Psi4": 115.4}}, "rates": [{"celsius": 25, "barrier_by_ωB97M-V_kJ_per_mol": 115.7, "log10_of_the_rate_per_second_with_1_mol_per_L_of_etchant": {"ωB97M-V": -7.5, "PBE0-D3(BJ)": -8.5, "r²SCAN-D4": -4.3, "LC-ωPBE-D3(BJ)": -9.2, "CCSD(T)": -10.4, "ωB97M-V in C-PCM": -7.6}, "log10_of_the_dilute_rate_constant_from_the_separate_reactants_by_ωB97M-V_L_per_mol_s": -7.5}, {"celsius": 80, "barrier_by_ωB97M-V_kJ_per_mol": 128.9, "log10_of_the_rate_per_second_with_1_mol_per_L_of_etchant": {"ωB97M-V": -6.2, "PBE0-D3(BJ)": -7.0, "r²SCAN-D4": -3.5, "LC-ωPBE-D3(BJ)": -7.6, "CCSD(T)": -8.7, "ωB97M-V in C-PCM": -6.3}}], "net_reaction": {"about": "That bond's reaction with the neutral reagent, between separate molecules in the continuum with no explicit water, each at 1 mol/L but for water, which is pure. Against eight measured equilibria, ωB97M-V's net reactions are 28 kJ/mol (109%) too favourable for the four in which HF replaces a borate's OH, and 6 (47%) off on average for the rest. Against the NBS tables (Wagman et al., J. Phys. Chem. Ref. Data 11, Suppl. 2, 1982), ωB97M-V in SMD hydrates a lone HF 14 kJ/mol (43%) too weakly, and a water 4 kJ/mol (16%) too strongly, which by itself makes the side with HF too high.", "smiles": "C[Si](F)(F)F + F >> C + F[Si](F)(F)F", "free_energy_at_25_C_kJ_per_mol": {"ωB97M-V": -93.1, "PBE0-D3(BJ)": -87.0, "r²SCAN-D4": -101.4, "LC-ωPBE-D3(BJ)": -85.7, "CCSD(T)": -99.3, "ωB97M-V in C-PCM": -100.1}, "energy_without_thermal_terms_by_ωB97M-V_kJ_per_mol": -92.0}, "other_saddles_or_held_points": {"about": "These are the structures' own B3LYP-D4 energies, with no thermal terms, above the reactants' complex. None is on the paths above.", "list": [{"between": ["intermediate 1", "an adduct"], "is_a_saddle": true, "energy_kJ_per_mol": -4.5, "changing_bonds_ang": ["Si–O 2.96"]}, {"between": ["the products' complex", "an adduct"], "is_a_saddle": true, "energy_kJ_per_mol": 113.7, "changing_bonds_ang": ["Si–C 2.21", "C–H 1.38", "F–H 1.46", "O–H 1.25", "O–H 1.03"]}, {"between": ["the products' complex", "intermediate 1"], "is_a_saddle": true, "energy_kJ_per_mol": 115.4, "changing_bonds_ang": ["Si–C 2.12", "Si–O 1.89", "C–H 1.41", "O–H 1.24"]}]}, "starts_in_the_search": 7841, "series": ["Si–CH₃, with OH or F on the centre, in which what changes is the number of F groups on the centre", "SiF₃ bound to an organic group, in which what changes is the group that leaves", "SiF₃ bound to a bridging C, in which what changes is the group that leaves", "SiF₃–CH₃ with each etchant"], "structures_ang": {"the separate cluster": ["C -0.373 -0.771 -0.523", "Si 0.302 0.623 0.422", "F 0.434 0.323 1.987", "F 1.766 1.061 -0.048", "F -0.587 1.948 0.321", "H 0.281 -1.651 -0.417", "H -0.444 -0.506 -1.590", "H -1.378 -1.027 -0.152"], "the reactants' complex": ["F -0.433 -3.691 2.547", "Si -0.291 -2.564 1.418", "F 0.919 -3.058 0.497", "F -1.605 -2.713 0.521", "C -0.054 -0.903 2.108", "F 1.459 2.374 0.392", "F -0.513 2.924 -0.645", "O -0.189 -0.705 -1.814", "O 2.220 -0.035 -0.578", "O -2.086 0.769 -0.374", "O -0.094 1.835 -3.144", "H 0.038 -0.166 1.297", "H 0.862 -0.879 2.719", "H -0.913 -0.633 2.741", "H -0.247 2.327 -2.310", "H 0.659 -0.528 -1.347", "H 0.526 2.645 -0.091", "H 1.986 0.833 -0.176", "H -0.875 -0.285 -1.248", "H -2.158 0.551 0.567", "H 2.449 -0.604 0.171", "H -1.558 1.602 -0.405", "H -0.103 0.901 -2.847"], "saddle 1": ["F 0.389 1.297 2.087", "Si 0.681 1.987 0.663", "F 1.827 1.197 -0.144", "F 1.610 3.220 1.207", "C -0.676 2.813 -0.253", "F -2.455 -0.404 1.154", "F -0.442 0.110 0.019", "O -0.192 -0.308 -2.628", "O 1.454 -2.540 -2.051", "O 1.015 -2.035 0.728", "O -1.208 -2.711 2.364", "H -0.558 3.906 -0.211", "H -1.650 2.539 0.179", "H -0.673 2.491 -1.305", "H -1.615 -0.163 0.661", "H -0.317 -0.094 -1.675", "H 0.298 0.447 -2.988", "H 0.915 -1.778 -2.356", "H 1.396 -2.474 -1.075", "H 1.803 -1.752 1.216", "H 0.547 -1.202 0.487", "H -1.772 -1.975 2.062", "H -0.377 -2.574 1.861"], "intermediate 1": ["F -0.501 0.493 1.289", "Si -0.054 -1.088 1.217", "F 0.421 -1.690 -0.250", "F -1.689 -1.454 0.752", "C -0.128 -2.190 2.709", "F 1.577 -0.574 1.466", "F 0.298 3.215 -0.521", "O -0.662 1.687 -2.091", "O 2.500 1.519 -0.110", "O 1.494 0.039 -2.248", "O -2.749 0.296 -1.060", "H 0.818 -2.228 3.266", "H -0.402 -3.213 2.403", "H -0.923 -1.837 3.386", "H -0.159 2.557 -1.194", "H -1.422 1.170 -1.712", "H 0.073 1.032 -2.235", "H 1.775 2.176 -0.129", "H 2.210 0.844 0.536", "H 1.179 -0.734 -1.746", "H 1.979 0.566 -1.567", "H -3.215 -0.213 -1.741", "H -2.420 -0.374 -0.421"], "saddle 2": ["F 1.339 0.682 1.625", "Si -0.328 0.277 1.594", "F 0.029 -0.819 0.359", "F -1.971 0.200 1.098", "C -0.406 -0.867 3.080", "F -0.241 1.699 -0.151", "F -0.662 1.739 2.357", "O 1.545 -0.634 -2.680", "O -2.635 -0.816 -1.339", "O -0.671 0.752 -2.258", "O 2.980 0.092 -0.469", "H 0.391 -0.635 3.805", "H -0.297 -1.925 2.792", "H -1.369 -0.764 3.607", "H 3.500 0.899 -0.603", "H 2.043 -0.370 -3.468", "H 2.106 -0.362 -1.908", "H -1.417 0.116 -2.071", "H -2.467 -0.506 -0.421", "H 0.137 0.202 -2.489", "H -3.531 -0.512 -1.551", "H -0.438 1.246 -1.174", "H 2.363 0.306 0.265"], "intermediate 2": ["F 0.804 0.602 1.083", "Si -0.834 0.144 1.573", "F -0.724 -1.217 0.446", "F -2.491 -0.233 1.853", "C -0.225 -0.900 3.054", "F -1.375 1.084 0.180", "F -0.953 1.599 2.487", "O 1.158 -2.025 -1.186", "O 0.901 0.043 -2.671", "O -1.613 0.336 -2.322", "O 1.768 1.803 -1.031", "H 0.857 -0.786 3.234", "H -0.419 -1.976 2.905", "H -0.741 -0.606 3.983", "H 1.359 2.674 -1.154", "H 2.017 -2.064 -0.738", "H 0.505 -1.751 -0.491", "H -0.121 0.172 -2.626", "H 1.283 0.799 -2.082", "H -2.008 1.083 -2.797", "H 1.076 -0.818 -2.132", "H -1.591 0.606 -1.366", "H 1.367 1.431 -0.202"], "saddle 3": ["F -0.406 2.313 2.590", "Si -0.253 1.751 1.004", "F 0.448 0.290 1.575", "F -1.794 0.997 1.103", "C -0.232 1.056 -1.078", "F -0.951 3.162 0.388", "F 1.295 2.433 0.862", "O 2.187 0.334 -0.582", "O 1.858 -2.241 -0.845", "O -2.683 -1.372 0.068", "O -0.184 -2.282 0.921", "H -0.317 0.004 -1.398", "H 0.233 1.648 -1.884", "H -1.267 1.411 -1.040", "H 0.058 -1.394 1.258", "H 1.024 0.756 -0.586", "H 2.518 0.502 0.317", "H 1.561 -2.446 -1.745", "H 1.056 -2.360 -0.266", "H -2.417 -0.481 0.381", "H 2.117 -0.674 -0.689", "H -2.773 -1.281 -0.893", "H -1.078 -2.129 0.540"], "the products' complex": ["F -1.865 0.814 1.932", "Si -1.253 1.818 0.720", "F -2.825 2.267 0.281", "F -1.106 3.136 1.759", "C 1.569 -2.157 0.488", "F -0.624 2.671 -0.595", "F 0.339 1.298 1.122", "O 0.472 0.043 -2.278", "O -1.397 0.353 -0.442", "O 2.384 1.084 -0.629", "O -1.855 -2.108 0.476", "H 1.140 -1.229 0.890", "H 1.278 -2.263 -0.567", "H 2.665 -2.117 0.564", "H 1.192 -3.017 1.060", "H 0.315 0.629 -3.034", "H -2.667 -2.156 1.004", "H 1.250 0.432 -1.804", "H -1.556 -0.547 -0.038", "H 1.695 1.243 0.054", "H -0.694 0.252 -1.157", "H 2.697 1.965 -0.882", "H -1.154 -2.410 1.075"]}, "run_times": ["search by a learned potential (OrbMol-v2) plus a model of solvation, 2 runs (15 to 23 atoms): 422 to 1,321 s each on 16 vCPUs (AMD EPYC).", "convergence of saddles, with the descents to their ends, by B3LYP-D4 in C-PCM water, in PySCF, 6 runs (23 atoms): 424 to 859 s each on 8 vCPUs (AMD EPYC, Intel Xeon).", "relaxation of the lowest candidates by B3LYP-D4 in C-PCM water, in PySCF, 4 runs (23 atoms): 380 to 462 s each on 8 vCPUs (AMD EPYC, Intel Xeon).", "vibrations by B3LYP-D4 in C-PCM water, in PySCF, 7 runs (23 atoms): 376 to 791 s each on 16 vCPUs (AMD EPYC, Intel Xeon).", "def2-TZVPD single points in PySCF, in four functionals in SMD water, and in ωB97M-V also in C-PCM and a vacuum, 14 runs (2 to 23 atoms): 11 to 810 s each on 4 vCPUs (AMD EPYC, Intel Xeon).", "search by a learned potential (OrbMol-v2) plus a model of solvation, 4 runs (2 to 8 atoms): 11 to 22 s each on 4 vCPUs (AMD EPYC, Intel Xeon).", "relaxation of the lowest candidates by B3LYP-D4 in C-PCM water, in PySCF, 5 runs (2 to 15 atoms): 12 to 178 s each on 4 vCPUs (AMD EPYC, Intel Xeon).", "vibrations by B3LYP-D4 in C-PCM water, in PySCF, 5 runs (2 to 15 atoms): 7 to 337 s each on 4 vCPUs (AMD EPYC).", "ωB97M-V/def2-QZVPPD single point in SMD water, in PySCF, 7 runs (23 atoms): 238 to 414 s each on 8 vCPUs (AMD EPYC).", "ωB97M-V/def2-QZVPPD single point in SMD water, in PySCF, 2 runs (8 to 15 atoms): 36 to 107 s each on 4 vCPUs (AMD EPYC)."]}